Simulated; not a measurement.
{"material": "amorphous Si₆₁N₃₉ at 2.563 g/cm³", "family": "covalent amorphous films", "design": {"base": "Si", "second": "N", "second_percent": 39, "third": null, "third_percent": 0, "fourth": null, "fourth_percent": 0, "packing": 94}, "nominal_atomic_percent": {"N": 39.0, "Si": 61.0}, "method": "Learned potentials (NEPs) cooled 6 melts of about 100 atoms (starting temperature 3400 to 3900 K) at 6 to 6.9 K/ps, at the design's density. Of several coolings of each, the amorphous one of lowest energy was annealed by the learned potential PET-MAD. The amorphous ones were 6 from NEP89. r²SCAN+rVV10 then relaxed each glass's atoms at 0 K. Springs hindered gas molecules from forming while it was hot, and where there is Si they also hinder any O from bonding to C or H. The density is an input. So fast a quench leaves far more dangling bonds than a real film has, and the composition may really crystallise or unmix. VASP then calculated the cells in r²SCAN+rVV10 at one k-point, without spin. A cell counts as relaxed if no force is over 0.15 eV/Å. A learned potential proposes how the ions follow a strain or a field, and directions in which it slides are pinned. That can leave one cell's modulus a fifth too high. The moduli are Voigt's averages, an upper bound. Neighbours are counted within 0.4 Å of the sum of their covalent radii but not across four-membered rings, and their means are over the atoms other than hydrogen. The mean bond length averages each kind of bond's median, and leaves out bonds to hydrogen. The formation energy is from the elements' crystals and molecules, whose runs had their own cutoff and k-meshes, with no correction. The electrons' responses are plain r²SCAN's. The spectrum is of independent electrons on a finer mesh, with the empty bands raised by HSE06's shift. The index is at 633 nm, from ε∞ in a finite field, with that spectrum's dispersion. A defect's absorption can pull a cell's index below √ε∞.", "check_against_measurements": {"summary": "Against measurements on deposited films, at their measured densities, this method's mean error, and its root-mean-square error in a change, were: Young's modulus 15% high and 31% (9 cases, and 4 with no value); index 31% high and 76% (10 cases, and 7 with no value); dielectric constant κ 4% low and 23% (13 cases, and 1 with no value). Over amorphous materials of all sorts, they were 1% high and 2% for 50 bond lengths, and 1% high and 13% for 53 coordination numbers. The index did no better than predicting no change. No formation energy or thermal conductivity was compared.", "properties": {"Young's modulus": {"bar": "missed, with an error in a change of 31%, against a bar of 22% and 143% for predicting no change", "least_change_taken_as_resolved": "37%"}, "dielectric constant κ": {"bar": "missed, with an error in a change of 23%, against a bar of 15% and 40% for predicting no change", "least_change_taken_as_resolved": "27%"}, "mean bond length": {"bar": "missed, with an error in a change of 2.7% among films, against a bar of 2% and 22% for predicting no change", "least_change_taken_as_resolved": "4%"}, "mean coordination number": {"bar": "missed, with an error in a change of 13% (15% among films), against a bar of 10% and 69% for predicting no change", "least_change_taken_as_resolved": "17%"}}, "failed": {"refractive index": "an error in a change of 76%, against a bar of 3.5% and 18% for predicting no change"}}, "density_g_per_cm3": {"mean": 2.563, "standard_error": 0.0, "cells": 6}, "youngs_modulus_gpa": {"mean": 172.145, "standard_error": 3.227, "cells": 6}, "refractive_index": {"mean": 3.028, "standard_error": 0.108, "cells": 3}, "static_dielectric_constant": {"mean": 11.825, "standard_error": 0.6, "cells": 3}, "mean_coordination": {"mean": 3.563, "standard_error": 0.013, "cells": 6}, "mean_bond_length_angstrom": {"mean": 1.969, "standard_error": 0.004, "cells": 6}, "formation_energy_ev_per_atom": {"mean": -0.597, "standard_error": 0.011, "cells": 6}, "pressure_gpa": {"mean": -2.94, "standard_error": 0.699, "cells": 6}, "reuss_lower_bound_on_youngs_modulus_gpa": 168.409, "neighbours": {"N": {"Si": {"number": 3.0, "median_distance_angstrom": 1.754}}, "Si": {"N": {"number": 1.918, "median_distance_angstrom": 1.754}, "Si": {"number": 2.005, "median_distance_angstrom": 2.38}}}, "notes_on_the_results": {"remarks": ["Cell 4 gave no response to a field. Its gap in r²SCAN is under 0.25 eV, which is too narrow for a finite field.", "HSE06's highest filled and lowest empty levels at Γ, which may be a defect's, lie 0.70, 1.49, 0.97, 0.33 eV apart in the cells. It puts the six levels on each side of the gap 0.46 eV further apart, on average, than r²SCAN does.", "The cells' own indices are 2.859, 3.240, 3.018.", "These cells' mean spectrum absorbs at the index's wavelength (α is about 100,000 cm⁻¹), so that figure is the real part."]}, "run_times": ["melt and quenches on learned NEPs in LAMMPS, and an anneal on PET-MAD-S 1.6, 6 runs (98 to 102 atoms): 2,310 to 4,215 s each on 4 vCPUs (AMD EPYC, Intel Xeon).", "r²SCAN+rVV10 relaxation in VASP, 6 runs (98 to 102 atoms): 343 to 800 s each on 16 vCPUs (AMD EPYC, Intel Xeon).", "r²SCAN response to a field in VASP, 3 runs (98 to 102 atoms): 1,885 to 2,125 s each on 16 vCPUs (AMD EPYC).", "r²SCAN+rVV10 force constants in VASP, 3 runs (98 to 102 atoms): 558 to 956 s each on 16 vCPUs (AMD EPYC).", "r²SCAN+rVV10 elastic constants in VASP, 6 runs (98 to 102 atoms): 581 to 1,146 s each on 16 vCPUs (AMD EPYC, Intel Xeon).", "HSE06 levels in VASP, 4 runs (98 to 102 atoms): 112 to 931 s each on 16 vCPUs (AMD EPYC, Intel Xeon).", "r²SCAN optical spectrum in VASP, 4 runs (98 to 102 atoms): 458 to 707 s each on 16 vCPUs (AMD EPYC, Intel Xeon).", "r²SCAN response to a field in VASP (again, by damped steps, as the Born charges had missed their sum rule) (98 atoms): 3,893 s on 16 vCPUs (AMD EPYC).", "r²SCAN response to a field in VASP, with no result: 92 s on 16 vCPUs (AMD EPYC)."]}